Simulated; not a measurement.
{"series": "Core levels after adsorption of AlMe3 on α-cristobalite SiO₂(101)", "what_changes": "how the surface is ended", "about": "These values are gathered from the members' own records, and the series may have further members that aren't given here. A pair of members is compared in the methods that have both. The methods disagree on it if two put it in opposite orders, each by more than any stated margin, and it's otherwise too close to tell if one is within that margin. Signs are counted likewise. A percentage is null where the mean size is within the margin. Agreement between methods doesn't show that they're right.", "quantities": [{"quantity": "Al 2p3/2 binding energy from the clean face's vacuum level, in eV", "methods_and_checks": ["Plane-wave PAW DFT in VASP 6.6.1, as the difference of total energies with and without a core hole, corrected on a surface for the hole's periodic images. Each functional takes the same structure, which r²SCAN+rVV10 in our DFT code relaxed, mostly from a learned potential's proposal. Each element's binding energies are tied to one measured line, so the functionals' agreement on their size shows little, and it's their changes between members that test them. The runs have a frozen core, and on our test molecules r²SCAN's 2p shifts of Al, Si, P and S were on average 6 to 7% larger than all-electron PySCF's, by up to 0.6 eV, and some metals' were off by as large a share or more. A small shift whose initial- and final-state parts nearly cancel can be off by a larger one. A member with unlike atoms of an element gives the sort that its note names. Unless the quantity names an element, that atom can be of another element from one member to the next, as the one that binds comes first. Outside metals each face has its own zero, its vacuum level, so a change of binding energy between faces includes that of their potentials, and spectra wouldn't show it as it stands. Members can differ in their site and coverage, and their own records have the known errors."], "members": [{"member": "α-cristobalite SiO₂(101) with 4.9 single silanols per nm²", "note": "2p3/2 of Al in AlMe3, bonded to 3 C, and to O of the surface; its sort is unchecked against measurements", "r²SCAN": 78.02, "HSE06": 77.95, "PBEsol": 77.95}, {"member": "α-cristobalite SiO₂(101) with 2.4 OSiMe₃ and 2.4 OH per nm²", "note": "2p3/2 of Al in AlMe3, bonded to 3 C, and to O of the surface; its sort is unchecked against measurements", "r²SCAN": 77.24, "HSE06": 77.16, "PBEsol": 77.13}], "agreement": {"margin": 0.1, "all methods": {"on_each_member's_sign": {"agree": 2, "disagree": 0}, "on_each_pair's_order": {"agree": 1, "disagree": 0}}, "HSE06 against r²SCAN": {"on_each_member's_sign": {"agree": 2, "disagree": 0}, "on_each_pair's_order": {"agree": 1, "disagree": 0}, "mean_difference": -0.075, "mean_absolute_difference_as_percent_of_the_mean_size": 0.1, "mean_absolute_difference_in_changes_between_members_as_percent_of_their_mean_size": 1.3}, "PBEsol against r²SCAN": {"on_each_member's_sign": {"agree": 2, "disagree": 0}, "on_each_pair's_order": {"agree": 1, "disagree": 0}, "mean_difference": -0.09, "mean_absolute_difference_as_percent_of_the_mean_size": 0.1, "mean_absolute_difference_in_changes_between_members_as_percent_of_their_mean_size": 5.1}}}, {"quantity": "shift from free AlMe3's Al bonded to 3 C, in eV", "methods_and_checks": ["Plane-wave PAW DFT in VASP 6.6.1, as the difference of total energies with and without a core hole, corrected on a surface for the hole's periodic images. Each functional takes the same structure, which r²SCAN+rVV10 in our DFT code relaxed, mostly from a learned potential's proposal. Each element's binding energies are tied to one measured line, so the functionals' agreement on their size shows little, and it's their changes between members that test them. The runs have a frozen core, and on our test molecules r²SCAN's 2p shifts of Al, Si, P and S were on average 6 to 7% larger than all-electron PySCF's, by up to 0.6 eV, and some metals' were off by as large a share or more. A small shift whose initial- and final-state parts nearly cancel can be off by a larger one. A member with unlike atoms of an element gives the sort that its note names. Unless the quantity names an element, that atom can be of another element from one member to the next, as the one that binds comes first. Outside metals each face has its own zero, its vacuum level, so a change of binding energy between faces includes that of their potentials, and spectra wouldn't show it as it stands. Members can differ in their site and coverage, and their own records have the known errors."], "members": [{"member": "α-cristobalite SiO₂(101) with 4.9 single silanols per nm²", "note": "2p3/2 of Al in AlMe3, bonded to 3 C, and to O of the surface; counted from free AlMe3's Al bonded to 3 C; its sort is unchecked against measurements", "r²SCAN": -1.32, "HSE06": -1.35, "PBEsol": -1.37}, {"member": "α-cristobalite SiO₂(101) with 2.4 OSiMe₃ and 2.4 OH per nm²", "note": "2p3/2 of Al in AlMe3, bonded to 3 C, and to O of the surface; counted from free AlMe3's Al bonded to 3 C; its sort is unchecked against measurements", "r²SCAN": -2.1, "HSE06": -2.15, "PBEsol": -2.19}], "agreement": {"margin": 0.1, "all methods": {"on_each_member's_sign": {"agree": 2, "disagree": 0}, "on_each_pair's_order": {"agree": 1, "disagree": 0}}, "HSE06 against r²SCAN": {"on_each_member's_sign": {"agree": 2, "disagree": 0}, "on_each_pair's_order": {"agree": 1, "disagree": 0}, "mean_difference": -0.04, "mean_absolute_difference_as_percent_of_the_mean_size": 2.3, "mean_absolute_difference_in_changes_between_members_as_percent_of_their_mean_size": 2.6}, "PBEsol against r²SCAN": {"on_each_member's_sign": {"agree": 2, "disagree": 0}, "on_each_pair's_order": {"agree": 1, "disagree": 0}, "mean_difference": -0.07, "mean_absolute_difference_as_percent_of_the_mean_size": 4.1, "mean_absolute_difference_in_changes_between_members_as_percent_of_their_mean_size": 5.1}}}, {"quantity": "C 1s binding energy from the clean face's vacuum level, in eV", "methods_and_checks": ["Plane-wave PAW DFT in VASP 6.6.1, as the difference of total energies with and without a core hole, corrected on a surface for the hole's periodic images. Each functional takes the same structure, which r²SCAN+rVV10 in our DFT code relaxed, mostly from a learned potential's proposal. Each element's binding energies are tied to one measured line, so the functionals' agreement on their size shows little, and it's their changes between members that test them. The runs have a frozen core, and on our test molecules r²SCAN's 2p shifts of Al, Si, P and S were on average 6 to 7% larger than all-electron PySCF's, by up to 0.6 eV, and some metals' were off by as large a share or more. A small shift whose initial- and final-state parts nearly cancel can be off by a larger one. A member with unlike atoms of an element gives the sort that its note names. Unless the quantity names an element, that atom can be of another element from one member to the next, as the one that binds comes first. Outside metals each face has its own zero, its vacuum level, so a change of binding energy between faces includes that of their potentials, and spectra wouldn't show it as it stands. Members can differ in their site and coverage, and their own records have the known errors."], "members": [{"member": "α-cristobalite SiO₂(101) with 4.9 single silanols per nm²", "note": "1s of C in AlMe3, bonded to 3 H and Al; the mean of 1 at 288.40 and 2 at 288.54 in r²SCAN; its sort is unchecked against measurements", "r²SCAN": 288.49, "HSE06": 288.51, "PBEsol": 288.57}, {"member": "α-cristobalite SiO₂(101) with 2.4 OSiMe₃ and 2.4 OH per nm²", "note": "1s of C in AlMe3, bonded to 3 H and Al; its sort is unchecked against measurements", "r²SCAN": 287.68, "HSE06": 287.7, "PBEsol": 287.74}], "agreement": {"margin": 0.1, "all methods": {"on_each_member's_sign": {"agree": 2, "disagree": 0}, "on_each_pair's_order": {"agree": 1, "disagree": 0}}, "HSE06 against r²SCAN": {"on_each_member's_sign": {"agree": 2, "disagree": 0}, "on_each_pair's_order": {"agree": 1, "disagree": 0}, "mean_difference": 0.02, "mean_absolute_difference_as_percent_of_the_mean_size": 0.0, "mean_absolute_difference_in_changes_between_members_as_percent_of_their_mean_size": 0.0}, "PBEsol against r²SCAN": {"on_each_member's_sign": {"agree": 2, "disagree": 0}, "on_each_pair's_order": {"agree": 1, "disagree": 0}, "mean_difference": 0.07, "mean_absolute_difference_as_percent_of_the_mean_size": 0.0, "mean_absolute_difference_in_changes_between_members_as_percent_of_their_mean_size": 2.5}}}, {"quantity": "shift from free AlMe3's C bonded to 3 H and Al, in eV", "methods_and_checks": ["Plane-wave PAW DFT in VASP 6.6.1, as the difference of total energies with and without a core hole, corrected on a surface for the hole's periodic images. Each functional takes the same structure, which r²SCAN+rVV10 in our DFT code relaxed, mostly from a learned potential's proposal. Each element's binding energies are tied to one measured line, so the functionals' agreement on their size shows little, and it's their changes between members that test them. The runs have a frozen core, and on our test molecules r²SCAN's 2p shifts of Al, Si, P and S were on average 6 to 7% larger than all-electron PySCF's, by up to 0.6 eV, and some metals' were off by as large a share or more. A small shift whose initial- and final-state parts nearly cancel can be off by a larger one. A member with unlike atoms of an element gives the sort that its note names. Unless the quantity names an element, that atom can be of another element from one member to the next, as the one that binds comes first. Outside metals each face has its own zero, its vacuum level, so a change of binding energy between faces includes that of their potentials, and spectra wouldn't show it as it stands. Members can differ in their site and coverage, and their own records have the known errors."], "members": [{"member": "α-cristobalite SiO₂(101) with 4.9 single silanols per nm²", "note": "1s of C in AlMe3, bonded to 3 H and Al; the mean of 1 at -1.05 and 2 at -0.91 in r²SCAN; counted from free AlMe3's C bonded to 3 H and Al; its sort is unchecked against measurements", "r²SCAN": -0.96, "HSE06": -0.97, "PBEsol": -0.98}, {"member": "α-cristobalite SiO₂(101) with 2.4 OSiMe₃ and 2.4 OH per nm²", "note": "1s of C in AlMe3, bonded to 3 H and Al; counted from free AlMe3's C bonded to 3 H and Al; its sort is unchecked against measurements", "r²SCAN": -1.77, "HSE06": -1.78, "PBEsol": -1.8}], "agreement": {"margin": 0.1, "all methods": {"on_each_member's_sign": {"agree": 2, "disagree": 0}, "on_each_pair's_order": {"agree": 1, "disagree": 0}}, "HSE06 against r²SCAN": {"on_each_member's_sign": {"agree": 2, "disagree": 0}, "on_each_pair's_order": {"agree": 1, "disagree": 0}, "mean_difference": -0.01, "mean_absolute_difference_as_percent_of_the_mean_size": 0.7, "mean_absolute_difference_in_changes_between_members_as_percent_of_their_mean_size": 0.0}, "PBEsol against r²SCAN": {"on_each_member's_sign": {"agree": 2, "disagree": 0}, "on_each_pair's_order": {"agree": 1, "disagree": 0}, "mean_difference": -0.025, "mean_absolute_difference_as_percent_of_the_mean_size": 1.8, "mean_absolute_difference_in_changes_between_members_as_percent_of_their_mean_size": 1.2}}}, {"quantity": "shift from the substrate's own line, of a surface atom that the species has changed, in eV", "methods_and_checks": ["Plane-wave PAW DFT in VASP 6.6.1, as the difference of total energies with and without a core hole, corrected on a surface for the hole's periodic images. Each functional takes the same structure, which r²SCAN+rVV10 in our DFT code relaxed, mostly from a learned potential's proposal. Each element's binding energies are tied to one measured line, so the functionals' agreement on their size shows little, and it's their changes between members that test them. The runs have a frozen core, and on our test molecules r²SCAN's 2p shifts of Al, Si, P and S were on average 6 to 7% larger than all-electron PySCF's, by up to 0.6 eV, and some metals' were off by as large a share or more. A small shift whose initial- and final-state parts nearly cancel can be off by a larger one. A member with unlike atoms of an element gives the sort that its note names. Unless the quantity names an element, that atom can be of another element from one member to the next, as the one that binds comes first. Outside metals each face has its own zero, its vacuum level, so a change of binding energy between faces includes that of their potentials, and spectra wouldn't show it as it stands. Members can differ in their site and coverage, and their own records have the known errors."], "members": [{"member": "α-cristobalite SiO₂(101) with 4.9 single silanols per nm²", "note": "1s of surface O bonded to H and Si, and to Al of the species; its sort is unchecked against measurements", "r²SCAN": 1.52, "HSE06": 1.51, "PBEsol": 1.45}, {"member": "α-cristobalite SiO₂(101) with 2.4 OSiMe₃ and 2.4 OH per nm²", "note": "1s of surface O bonded to H and Si, and to Al of the species; its sort is unchecked against measurements", "r²SCAN": 1.62, "HSE06": 1.61, "PBEsol": 1.51}], "agreement": {"margin": 0.1, "all methods": {"on_each_member's_sign": {"agree": 2, "disagree": 0}, "on_each_pair's_order": {"agree": 0, "disagree": 0, "too_close_to_tell": 1}}, "HSE06 against r²SCAN": {"on_each_member's_sign": {"agree": 2, "disagree": 0}, "on_each_pair's_order": {"agree": 0, "disagree": 0, "too_close_to_tell": 1}, "mean_difference": -0.01, "mean_absolute_difference_as_percent_of_the_mean_size": 0.6, "mean_absolute_difference_in_changes_between_members_as_percent_of_their_mean_size": 0.0}, "PBEsol against r²SCAN": {"on_each_member's_sign": {"agree": 2, "disagree": 0}, "on_each_pair's_order": {"agree": 0, "disagree": 0, "too_close_to_tell": 1}, "mean_difference": -0.09, "mean_absolute_difference_as_percent_of_the_mean_size": 5.7, "mean_absolute_difference_in_changes_between_members_as_percent_of_their_mean_size": 40.0}}}]}